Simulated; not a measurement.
{"formula": "TiNbIr2", "space_group": "P4/mmm", "property": "relaxed structure and formation energy", "method": {"name": "r²SCAN", "program": "dft", "known_error": "On alloys and other crystals with few anions or none in our tests, it missed measured formation enthalpies by 0.05 eV per atom and volumes by 1.5% on average. Its competing phases and elements may have used any of our builds. Put on one zero, their energies agreed within 0.13 meV per atom in nine of ten, but about one magnetic run in fifty ended in another state."}, "notes": ["A learned potential took the relaxation's first steps, and DFT finished it. No distortion of lower symmetry was looked for, except any that an order of spins or orbitals brings, so the crystal may be unstable against one.", "The values with spin–orbit coupling rest on a further run, with no atom moved. All the others leave it out.", "The hull is built from a list of measured and predicted phases of these elements, in the same method. Most of those were relaxed by a learned potential and then loosely by DFT, which in a few left the potential's cell as it was.", "In our tests the cohesive energies of 22 transition metals missed by 0.4 eV per atom on average, and a compound carries its elements' errors in proportion.", "The states at the Fermi level are averaged over about 0.1 eV.", "The formation energy is relative to ω-Ti (lower in r²SCAN than its usual form), bcc Nb and fcc Ir.", "Our list of phases has no other structure of this formula, so none was compared."], "caution": "Some of these results are doubtful; see the notes after them.", "values": {"formation_energy_eV_per_atom": -0.8, "energy_above_hull_meV_per_atom": 0, "cohesive_energy_eV_per_atom": 7.14, "band_gap_eV": 0.0, "states_at_fermi_level_per_eV_per_atom": 0.3, "unenhanced_sommerfeld_coefficient_mJ_per_K2_per_mol_of_atoms": 0.72, "density_g_per_cm3": 14.19, "volume_Å3_per_atom": 15.37, "magnetic_order": "none", "list_of_orders": [{"order": "parallel spins", "energy_meV_per_magnetic_atom": -4.0}, {"order": "no moments", "energy_meV_per_magnetic_atom": 0}], "formation_energy_with_spin_orbit_eV_per_atom": -0.794, "band_gap_with_spin_orbit_eV": 0.0, "states_at_fermi_level_with_spin_orbit_per_eV_per_atom": 0.31, "dimensions_of_bonding": 3, "is_polar": false, "nearest_neighbours_Å": {"Ti–Ir": 2.62, "Nb–Ir": 2.87}, "neighbours": {"Ti": "8 Ir at 2.62 Å and 4 Ti at 2.92 Å [distorted cuboctahedron]", "Nb": "8 Ir at 2.87 Å and 4 Nb at 2.92 Å [cuboctahedron]", "Ir": "4 Ti at 2.62 Å, 4 Nb at 2.87 Å and 4 Ir at 2.92 Å"}, "shortest_distances_of_other_pairs_Å": {"Ti–Nb": 3.6}, "lowest_mixture_of_other_formulas": [{"formula": "Ti5NbIr6", "space_group": "Immm", "share_of_atoms": 0.6, "formation_energy_eV_per_atom": -0.925, "structure_is_from": "Alexandria"}, {"formula": "NbIr", "space_group": "Cmcm", "share_of_atoms": 0.4, "formation_energy_eV_per_atom": -0.59}], "energy_above_that_mixture_meV_per_atom": -9}, "structure": {"cell": {"a": 2.921, "c": 7.204}, "sites": [["Ti", "1a", 0, 0, 0], ["Nb", "1b", 0, 0, 0.5], ["Ir", "2h", 0.5, 0.5, 0.2239]], "relaxed_in": "r²SCAN", "before_relaxation": {"source": "a calculated one from the Open Quantum Materials Database", "space_group": "P4/mmm", "cell": {"a": 2.932, "c": 7.229}, "sites": [["Ti", "1a", 0, 0, 0], ["Nb", "1b", 0, 0, 0.5], ["Ir", "2h", 0.5, 0.5, 0.2247]]}}, "notes_on_the_results": {"notes": ["The relaxed crystal is itself among the listed phases, one from OQMD.", "This is the lowest state found from seven collinear starts. The list's distances and energies, per Nb, are from rougher runs with fewer k-points, on the structure relaxed from parallel spins. The differences below zero are too small for those runs to tell, and the lowest had no final run."]}, "run_times": {"relaxation_and_ground_state": ["The learned potential PET-MAD, first guess at the structure, which DFT may not use (4 atoms): 12 s on 4 vCPUs (Intel Xeon).", "r²SCAN single point, 10 runs: from 4 s (4 atoms, 486 k-points, light settings) to 18 s (8 atoms, 288 k-points, spin-polarised, light settings) on 4 vCPUs, summing to 88 s.", "r²SCAN relaxation, 2 runs (4 atoms): 7 s (588 k-points, 7 steps) and 33 s (3,468 k-points, 6 steps) on 4 vCPUs (Intel Xeon 6975P-C).", "r²SCAN single point with band energies (4 atoms, 726 k-points, bands at 325 k-points): 7 s on 4 vCPUs (AMD EPYC 9R45).", "r²SCAN single point with density of states (4 atoms, 2,250 k-points): 10 s on 4 vCPUs (Intel Xeon 6975P-C).", "r²SCAN+SOC single point with density of states (4 atoms, 2,250 k-points): 11 s on 16 vCPUs (AMD EPYC).", "Together these used 13 vCPU-minutes."]}}